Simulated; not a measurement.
{"formula": "BiPaV2O8", "space_group": "I-4m2", "property": "plasma frequency and Fermi velocity", "method": {"name": "r²SCAN", "program": "The DFT code and BoltzTraP2 26.3.1", "known_error": "In our tests on 28 metals, its plasma frequencies missed the measured ones by 13% in the median and were mostly too high, most of all in the magnets Fe and FeSn, at 1.7 and 2.6 times the measured."}, "notes": ["BoltzTraP2 interpolated the bands from 288 irreducible k-points. The sums over the Fermi surface are at 300 K, without spin–orbit coupling. The plasma frequency is Drude's, unscreened. All electrons are taken to have one mean free path λ, which isn't calculated. Correlations that make electrons heavier are left out.", "In reality an actinide's 5f bands are much changed by spin–orbit coupling and by correlation, which are left out, so these figures are only a rough guide wherever those bands reach the Fermi level.", "These are the figures of the magnetic order that is given, and can change much with that order.", "The remaining notes are on the crystal's structure and ground state.", "Few compounds of Pa have been made, so a missing competing phase is likelier than usual.", "Without a U, r²SCAN can turn an insulating oxide or halide with moments into a metal.", "r²SCAN can give a metal moments that are too large, or that the real one lacks, and can choose the wrong order."], "caution": "Some of these results are doubtful; see the notes after them.", "values": {"plasma_frequency_eV": 0.34, "rms_fermi_velocity_1e5_m_per_s": 0.93, "resistivity_times_mean_free_path_1e-16_ohm_m2": 435, "lowest_plasma_frequency_eV": 0.33, "highest_plasma_frequency_eV": 0.34, "resistivity_times_mean_free_path_along_best_axis_1e-16_ohm_m2": 434, "resistivity_times_mean_free_path_along_worst_axis_1e-16_ohm_m2": 436, "spin_polarisation_of_current_percent": 100}, "structure": {"cell": {"a": 7.145, "c": 6.559}, "sites": [["Bi", "2a", 0, 0, 0], ["Pa", "2c", 0, 0.5, 0.25], ["V", "2b", 0, 0, 0.5], ["V", "2d", 0, 0.5, 0.75], ["O", "8i", 0.1982, 0, 0.6829], ["O", "8i", 0.3209, 0, 0.0775]], "relaxed_in": "r²SCAN", "starting_structure": "a calculated one from the Alexandria database"}, "ground_state": {"method": "r²SCAN", "program": "dft", "energy_above_hull_meV_per_atom": 82, "magnetic_order": "ferromagnetic", "kind_of_order_is_decided_in_this_method": false}, "notes_on_the_results": {"notes": ["The plasma frequency is 0.33 eV in the ab plane and 0.34 along c, with a root mean square of 0.34.", "The resistivity times λ is 434 × 10⁻¹⁶ Ω m² in the ab plane and 436 along c, with a harmonic mean of 435.", "The mean plasma frequency is 0.34 eV for the majority spin and 0.01 eV for the minority spin, which add in squares. In these sums the two spins have 0.07 and 0.00 states per eV and atom. With one relaxation time, the current's spin polarisation is 100%, in favour of the majority spin.", "In this method it has few carriers, whose number rests on a slight overlap of the bands, so these figures are only rough.", "The remaining notes are on the crystal's structure and ground state.", "The magnetic order is undecided, since the lowest states are too close to rank with confidence.", "The gap depends on the order: in r²SCAN and on the same k-points, another state, with opposed spins and no net moment, has a gap of 0.30 eV."]}, "run_times": {"this_property": ["r²SCAN single point with band energies, 5 runs (12 atoms, 8×8×8 k-mesh, spin-polarised): from 13 s (bands at 59 k-points) to 68 s (bands at 320 k-points) on 16 vCPUs, summing to 3.3 min.", "BoltzTraP2, band interpolation and Boltzmann transport, 3 runs (12 atoms, 7 bands): from 4 s (59 irreducible k-points) to 5 s (288 irreducible k-points) on 4 vCPUs (AMD EPYC), summing to 13 s.", "Together these used 54 vCPU-minutes."]}}